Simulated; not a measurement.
{"formula": "Sc2CoIn8", "space_group": "P4/mmm", "property": "plasma frequency and Fermi velocity", "method": {"name": "r²SCAN", "program": "The DFT code and BoltzTraP2 26.3.1", "known_error": "In our tests on 28 metals, its plasma frequencies missed the measured ones by 13% in the median and were mostly too high, most of all in the magnets Fe and FeSn, at 1.7 and 2.6 times the measured."}, "notes": ["BoltzTraP2 interpolated the bands from 234 irreducible k-points. The sums over the Fermi surface are at 300 K, without spin–orbit coupling. The plasma frequency is Drude's, unscreened. All electrons are taken to have one mean free path λ, which isn't calculated. Correlations that make electrons heavier are left out."], "values": {"plasma_frequency_eV": 4.24, "rms_fermi_velocity_1e5_m_per_s": 6.24, "resistivity_times_mean_free_path_1e-16_ohm_m2": 18.5, "lowest_plasma_frequency_eV": 3.03, "highest_plasma_frequency_eV": 4.73, "resistivity_times_mean_free_path_along_best_axis_1e-16_ohm_m2": 15.5, "resistivity_times_mean_free_path_along_worst_axis_1e-16_ohm_m2": 30.2}, "structure": {"cell": {"a": 4.476, "c": 11.829}, "sites": [["Sc", "2g", 0, 0, 0.3084], ["Co", "1a", 0, 0, 0], ["In", "2e", 0, 0.5, 0.5], ["In", "2h", 0.5, 0.5, 0.3084], ["In", "4i", 0, 0.5, 0.1224]], "relaxed_in": "r²SCAN", "starting_structure": "a calculated one from the Alexandria database"}, "ground_state": {"method": "r²SCAN", "program": "dft", "energy_above_hull_meV_per_atom": 0, "magnetic_order": "none"}, "notes_on_the_results": {"notes": ["The plasma frequency is 4.73 eV in the ab plane and 3.03 along c, with a root mean square of 4.24. On their own k-mesh, these sums have 0.38 states per eV and atom at the Fermi level.", "The resistivity times λ is 15.5 × 10⁻¹⁶ Ω m² in the ab plane and 30.2 along c, with a harmonic mean of 18.5."]}, "run_times": {"this_property": ["r²SCAN single point with band energies (11 atoms, 196 k-points, bands at 45 k-points): 26 s on 4 vCPUs (AMD EPYC).", "r²SCAN single point with band energies, 4 runs (11 atoms, 196 k-points): from 10 s (bands at 98 k-points) to 19 s (bands at 320 k-points) on 16 vCPUs (AMD EPYC), summing to 61 s.", "BoltzTraP2, band interpolation and Boltzmann transport, 3 runs (11 atoms, 7 bands): from 5 s (98 irreducible k-points) to 6 s (45 irreducible k-points) on 4 vCPUs (AMD EPYC), summing to 16 s.", "Together these used 19 vCPU-minutes."]}}